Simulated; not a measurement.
{"formula": "SrCaAg2", "space_group": "Pmma", "property": "relaxed structure and formation energy", "method": {"name": "r²SCAN", "program": "dft", "known_error": "On alloys and other crystals with few anions or none in our tests, it missed measured formation enthalpies by 0.05 eV per atom and volumes by 1.5% on average. Its competing phases and elements may have used any of our builds. Put on one zero, their energies agreed within 0.13 meV per atom in nine of ten, but about one magnetic run in fifty ended in another state."}, "notes": ["A learned potential took the relaxation's first steps, and DFT finished it. No distortion of lower symmetry was looked for, except any that an order of spins or orbitals brings, so the crystal may be unstable against one.", "The hull is built from a list of measured and predicted phases of these elements, in the same method. Most of those were relaxed by a learned potential and then loosely by DFT, which in a few left the potential's cell as it was.", "In our tests the cohesive energies of 22 transition metals missed by 0.4 eV per atom on average, and a compound carries its elements' errors in proportion.", "The states at the Fermi level are averaged over about 0.1 eV.", "A label such as Ag1 counts that element's sites, in the structure's order.", "The formation energy is relative to fcc Sr (ferromagnetic in r²SCAN, unlike the real metal; the moments lower that metal by about 8 meV per Sr atom), fcc Ca and fcc Ag."], "structure": {"cell": {"a": 4.698, "b": 4.27, "c": 11.67}, "sites": [["Sr", "2e", 0.25, 0, 0.1491], ["Ca", "2f", 0.25, 0.5, 0.6316], ["Ag", "2e", 0.25, 0, 0.4319], ["Ag", "2f", 0.25, 0.5, 0.9274]], "relaxed_in": "r²SCAN", "before_relaxation": {"source": "a calculated one, made by putting other elements into a structure from the Materials Project or the Crystallography Open Database and relaxing it with the learned potential PET-OMat", "space_group": "Pmma", "cell": {"a": 4.778, "b": 4.243, "c": 11.695}, "sites": [["Sr", "2e", 0.25, 0, 0.1483], ["Ca", "2f", 0.25, 0.5, 0.6327], ["Ag", "2e", 0.25, 0, 0.4311], ["Ag", "2f", 0.25, 0.5, 0.926]]}}, "values": {"formation_energy_eV_per_atom": -0.29, "energy_above_hull_meV_per_atom": 9, "cohesive_energy_eV_per_atom": 2.69, "band_gap_eV": 0.0, "states_at_fermi_level_per_eV_per_atom": 0.62, "unenhanced_sommerfeld_coefficient_mJ_per_K2_per_mol_of_atoms": 1.47, "density_g_per_cm3": 4.87, "volume_Å3_per_atom": 29.26, "magnetic_order": "none", "dimensions_of_bonding": 3, "is_polar": false, "nearest_neighbours_Å": {"Ag–Ag": 2.84, "Ca–Ag": 3.16, "Sr–Ag": 3.3}, "neighbours": {"Sr": "7 Ag (5 at 3.30 and 2 at 3.35 Å) and 4 Ca at 4.08 Å", "Ca": "7 Ag (2 at 3.16, 4 at 3.26 and 1 at 3.45 Å), 2 Ca at 3.87 Å and 4 Sr at 4.08 Å", "Ag1": "2 Ag at 2.84 Å (112° apart), 6 Ca (2 at 3.16 and 4 at 3.26 Å) and 1 Sr at 3.30 Å", "Ag2": "2 Ag at 2.90 Å (108° apart), 6 Sr (4 at 3.30 and 2 at 3.35 Å) and 1 Ca at 3.45 Å"}, "lowest_mixture_of_other_formulas": [{"formula": "CaAg", "space_group": "Pnma", "share_of_atoms": 0.5, "formation_energy_eV_per_atom": -0.308, "structure_is_by_analogy": true}, {"formula": "SrAg", "space_group": "Pnma", "share_of_atoms": 0.5, "formation_energy_eV_per_atom": -0.29, "structure_is_from": "the Materials Project"}], "energy_above_that_mixture_meV_per_atom": 9}, "notes_on_the_results": {"notes": ["The CaAg in the mixture lies 2 meV per atom below a measured form, which is in space group Cmcm (COD 1509163).", "Another structure of this formula, one from Alexandria in space group Amm2, lies 4 meV per atom above the crystal, which counts as a tie, and has nearly the same volume.", "No lower state came from starting with parallel spins. The relaxation ended with a net 0.15 μB in its cell of 8 atoms, which counts as only a trace, so the final run had no spin."]}, "run_times": {"relaxation_and_ground_state": ["r²SCAN single point, 5 runs (8 atoms): from 11 s (128 k-points, light settings) to 22 s (128 k-points, spin-polarised, light settings) on 4 vCPUs (AMD EPYC), summing to 89 s.", "r²SCAN relaxation (8 atoms, 168 k-points, spin-polarised, 4 steps): 17 s on 16 vCPUs (AMD EPYC).", "r²SCAN single point with band energies (8 atoms, 210 k-points, bands at 186 k-points): 11 s on 16 vCPUs (AMD EPYC).", "Together these used 13 vCPU-minutes."]}}